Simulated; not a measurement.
{"formula": "Li4CrSnO6", "space_group": "C2", "property": "magnetocrystalline anisotropy and orbital moments", "method": {"name": "r²SCAN with spin–orbit coupling, in the projected form, by second variation", "program": "dft", "known_error": "Our tests hardly cover such a crystal, and so don't give its error. r²SCAN has no unique form for spins that can tilt. On 60 random magnets with small cells, in the DFT code but with older PAW data and coarser k-meshes, the spin–orbit part in its multicollinear form, which we trust less, differed from the projected form's by a median of 21%, and had the other sign for 6. In the projected form, second variation came within 10% of self-consistent runs for 56 of the 58 of those that had both."}, "notes": ["These values belong to the calculated collinear order, which may well not be the real one, and another order would have others.", "The anisotropy is for 0 K, and includes the dipolar energy. We haven't tested the orbital moments against measurements.", "An element's sites are numbered as they come in the structure.", "The remaining notes are on the crystal's structure and ground state.", "r²SCAN+U can choose the wrong magnetic order, or give one to a crystal that really has none."], "caution": "Some of these results are doubtful; see the notes after them.", "structure": {"cell": {"a": 5.162, "b": 8.905, "c": 5.115, "beta": 109.36}, "sites": [["Li", "2a", 0, 0, 0], ["Li", "2a", 0, 0.3014, 0], ["Li", "2a", 0, 0.6835, 0], ["Li", "2b", 0, 0.8246, 0.5], ["Cr", "2b", 0, 0.1576, 0.5], ["Sn", "2b", 0, 0.4971, 0.5], ["O", "4c", 0.2188, 0.3231, 0.73], ["O", "4c", 0.2343, 0.0184, 0.729], ["O", "4c", 0.2403, 0.1572, 0.2686]], "relaxed_in": "r²SCAN+U (U = 1 eV on Cr)", "starting_structure": "a calculated one from the Open Quantum Materials Database"}, "values": {"anisotropy_constant_MJ_per_m3": 0.0064, "anisotropy_energy_meV_per_magnetic_atom": 0.0044, "hard_axis": "[1 0 −0.87]", "direction_is_clear_of_the_known_error": false, "spin_magnetisation_T": 0.21, "orbital_moments_μB": {"spins along b": {"Cr": -0.036}, "spins along [0.92 0 1]": {"Cr": -0.035}}}, "ground_state": {"method": "r²SCAN+U", "program": "dft", "energy_above_hull_meV_per_atom": 36, "magnetic_order": "ferromagnetic", "kind_of_order_is_decided_in_this_method": false}, "notes_on_the_results": {"notes": ["These values may be far off, even in sign, since it is an insulator whose Cr has 2 of one spin's d orbitals, and none of the other's, over 80% full.", "Spin–orbit coupling is added to the collinear state by second variation. In r²SCAN the spin moments within atomic spheres are Cr 1.65, O2 −0.04 μB. This calculation leaves out the U, so its moments and gap differ from the ground state's. Without spin–orbit coupling, and on a rough k-mesh, the gap is about 0.7 eV.", "The easiest direction comes out as b. Spins along [0.92 0 1] cost 0.0044 meV per magnetic atom more, and along [1 0 −0.87], the hardest, 0.2776. The barrier between the first two is K = 0.006 MJ/m³, to within about 0.001 from the k-points and their smearing. K is less than semilocal functionals usually miss by in an insulator, so which direction is easier isn't settled.", "In meV per magnetic atom, the energy along [0.92 0 1] less that along b is made of +0.0039 from spin–orbit coupling in second variation and +0.0005 from the dipolar fields between the atoms (without a sample's shape). Half the change in each element's spin–orbit energy is Li +0.0000, Cr +0.0010, Sn +0.0012, O +0.0018. That splits what two elements cause together equally between them, and would add up to the first part if second order were exact.", "Orbital moments are means over a site's atoms, projected on orthogonalised (Löwdin) atomic orbitals, in second variation, and positive where parallel to the atom's spin.", "The anisotropy field 2|K|/M would be 0.076 T and the hardness 0.43, but no field, magnetic hardness or energy product is given as a value, since K's sign isn't settled.", "The dipolar part is summed over the spin density of the run without spin–orbit coupling. It leaves out each atom's field on itself, taking an atom to be all the points that lie nearest to it. With touching spheres as the atoms, it would be +0.0008 meV per magnetic atom, in place of +0.0005.", "In its projected form, r²SCAN sees the spin density only along the direction that is being tested, so a tilt of the spins away from that direction has no exchange field.", "The finest k-mesh has 1,080 points, with a smearing of 0.05 eV. The directions are compared by their free energies at that smearing. The PAW data and the cutoff, of 594 eV, are the defaults of the DFT code.", "The remaining notes are on the crystal's structure and ground state.", "The magnetic order is undecided, since the lowest states are too close to rank with confidence.", "The gap depends on the order: in r²SCAN+U and on the same k-points, another state, with opposed spins and no net moment, has a gap that is 0.20 eV wider.", "In our tests on oxides of tetravalent or pentavalent Cr, so narrow a gap in r²SCAN with a U was typically a quarter of HSE06's. So it may be several times too narrow, though the only one that we could set against measurement was too wide."]}, "run_times": {"this_property": ["r²SCAN single point (12 atoms, 135 k-points, spin-polarised): 53 s on 4 vCPUs (Intel Xeon).", "NumPy and SciPy, dipolar sum over the spin density: 10 s on 4 vCPUs (Intel Xeon).", "r²SCAN single point with force-theorem magnetic anisotropy, continued from the converged state (12 atoms, 135 k-points, 1,080-point k-mesh for the non-self-consistent bands, spin-polarised): 6.6 min on 4 vCPUs (Intel Xeon).", "Together these used 31 vCPU-minutes."]}}